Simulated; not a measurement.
{"formula": "Sm", "space_group": "R-3m", "property": "magnetic moments under pressure", "method": {"name": "r²SCAN, from cells of slightly less and more volume with the shape and atoms relaxed, at 0 K", "program": "our DFT code", "known_error": "In our tests of r²SCAN on three strongly magnetic metals, the net moment's fall with pressure was within 12% of the measured one in two of them, but three times too small in YFe₂, and in 29 crystals whose d ln m/d ln V was 1 or more, another meta-GGA found no magnetic order in half, and typically differed by a factor of two in the rest; none of those tests used our PAW files with 4f in the core."}, "notes": ["The remaining notes are on the crystal's structure and ground state.", "Sm is calculated as trivalent, with its 4f electrons held in the core, so their moment and levels are left out. Its PAW file is pslibrary's, regenerated with an added f projector that was set by agreement with VASP."], "caution": "The crystal's structure or ground state is in some doubt; see the notes after the results.", "values": {"log_moment_slope_with_log_volume": 2.23, "hydrostatic_bulk_modulus_GPa": 33.4}, "measured": ["The measured bulk modulus is 37.8 GPa (quoted by Wikipedia).", "Crystals usually soften as they warm, so a modulus that is measured at room temperature tends to lie below the true one at 0 K.", "Measured: bulk modulus 37.8 GPa (α, 298 K).", "Measured: bulk modulus 37.8 GPa (rhombohedral, 300 K)."], "structure": {"cell": {"a": 3.68, "c": 26.449}, "sites": [["Sm", "3a", 0, 0, 0], ["Sm", "6c", 0, 0, 0.2225]], "relaxed_in": "r²SCAN", "starting_structure": "a measured one from the Crystallography Open Database"}, "ground_state": {"method": "r²SCAN", "program": "our DFT code", "energy_above_hull_meV_per_atom": 0, "magnetic_order_without_4f_moments": "antiferromagnetic"}, "notes_on_the_results": {"notes": ["With 2% less and more volume (steps of 0.02 in ln V), and the shape and atoms relaxed, in the same magnetic order, the pressure changes by +0.68 and −0.65 GPa, which is a bulk modulus of 33.4 GPa. Each 1% of volume changes a by 0.33% and c by 0.34%.", "The integral of the spin density's size, which is 0.48 μB per atom, changes by −4.69% when squeezed and by +4.22% when stretched, so d ln m/d ln V is 2.23.", "The remaining notes are on the crystal's structure and ground state.", "DFT often gives a metal weak moments, outside its 4f shells, that the real one lacks, so this one's may not be real. In the real crystal, ordered 4f spins can induce such weak moments, and set their order."]}, "run_times": {"this_property": ["Our DFT code, r²SCAN relaxation in a fixed cell, 5 runs (3 atoms, 2,700 k-points, spin-polarised): from 37 s to 81 s (both of those: 1 step) on 16 vCPUs (AMD EPYC), summing to 4.6 min."]}}